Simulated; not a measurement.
{"step": "CHOH* → HCO* + H*", "face": "δ-Ni₂Si(100)", "about": "Part of a network of reactions for the thermal atomic layer deposition of Ni2Si on itself. The slab was cut from the crystal at rev-vdW-DF2's lattice (a = 5.016, b = 3.715, c = 7.040 Å), and is 6.9 Å thick, with its lowest 44% of atoms held and Ni outermost. In rev-vdW-DF2 it had the lowest surface energy, by only 1 to 3%, of 57 endings of 9 low-index faces that aren't polar, each in its smallest cell, at chemical potentials midway between those of the film's equilibria with its two neighbouring solids. In rev-vdW-DF2's tests of this slab with Cl, CO and an adatom, a finer k-mesh than the energies' moved an energy of adsorption by up to 0.007 eV (0.5%), a wider cell (where the site was the same) by 0.009 eV (0.7%), and more held layers by 0.07 eV (5.0%), where the percentages are of those energies' mean size. The film is taken to be this form of the crystal, though it may grow in another, or be amorphous.", "method": "Plane-wave PAW DFT in our DFT code. rev-vdW-DF2 made the structures and vibrations, from starts that learned potentials proposed, and r²SCAN+rVV10, optB88-vdW and RPBE are single points on those structures. optB88-vdW is close kin to rev-vdW-DF2, so their agreement shows little, and RPBE has no dispersion, so it binds large fragments too weakly. A star marks what is adsorbed. Each fragment is alone in its cell on a clean face, where a film that grows is crowded and rough. Energies are electronic, with no zero-point energy unless they say so. The slab is Ni48Si24, with its lowest 32 atoms held, in a cell of 1.05 nm² by 22.5 Å, with a dipole correction. Its k-mesh is 2×2 shifted for structures and 3×3 for energies, which are extrapolated from a Gaussian smearing of 0.2 eV. Each energy had a search for lower electronic states. rev-vdW-DF2's also tested for a magnet, and the other methods have spin only where it found one. Wavenumbers are with the slab held still, so by the reduced mass the stretch of a bond to one of its atoms is too low, by up to about half where that atom is much the lighter. Reactants and products are each at their lowest found, and apart, from runs that aren't among those timed here. Atoms count as bonded within 1.22 times the sum of their covalent radii plus 0.1 Å, and hollows of different stacking aren't told apart.", "search": "The learned potential PET-MAD began 18 scans and 40 guesses with the bonds half made, and refined the lowest, which it also tried at 24 other places. Another learned potential climbed from 32 copies of the lowest tops. A saddle from a separate search was tried too. DFT tried 4 of the lowest paths, and a lower one may exist. Moves between sites and conformers are taken to be faster than the step. One calculator jumped between all these structures, which is the likely cause of any warning on its trajectory's energy.", "known_errors": ["Against 15 barriers of small molecules on Ru, Rh, Ir and NiAl, derived from measurements (three are those of functionals that match molecular beams, one of them RPBE), the mean absolute error was 0.41 eV (46% of the mean size) in rev-vdW-DF2, 0.50 (55%) in r²SCAN+rVV10, 0.35 (39%) in optB88-vdW and 0.16 (18%) in RPBE. On average rev-vdW-DF2 put the 7 from the gas 0.56 eV (77%) too low, the 5 splittings on the surface 0.29 eV (31%) too low and the 3 recombinations 0.28 eV (22%) too high. In rev-vdW-DF2, 29 differences between them of over 0.2 eV (0.87 on average) were 58% off, and 86% had the right sign. So rev-vdW-DF2 missed our pass mark (0.2 eV and 25%, with differences under 50% off and 85% right in sign). RPBE met it. Trends between faces are barely tested. No measured case had a halogen, a precursor or a large ligand, or was on Mo or a silicide.", "A random 162 steps were searched again on PET-MAD alone, about three times as hard and from another seed. In rev-vdW-DF2 its top was over 0.1 eV lower (about 14% of a typical barrier) in 24, and that much higher in 11. Only 10 of the lower ones were converged saddles that lead to the products, and those were at most 0.5 eV lower.", "As a test of the program alone, VASP made r²SCAN+rVV10 single points on the same structures for 1099 steps of smaller fragments without spin. Its barriers differed from our DFT code's by a mean 0.004 eV (0.6% of their mean size), and by at most 0.03."], "outcome": "The top is a saddle that was converged on DFT's forces, with a negative curvature along its mode. DFT relaxations from its two sides gave the structures before and after it. Those could stop at 0.05 eV/Å, so either may be a shelf and no true minimum.", "top_above_the_reactants_eV": {"rev-vdW-DF2": 0.39, "r²SCAN+rVV10": 0.44, "optB88-vdW": 0.41, "RPBE": 0.39, "range": "0.05 eV, 12% of their mean size (0.05 eV without RPBE)"}, "reaction_energy_eV": {"rev-vdW-DF2": -0.46, "r²SCAN+rVV10": -0.56, "optB88-vdW": -0.41, "RPBE": -0.4, "range": "0.16 eV, 35% of their mean size (0.15 eV without RPBE)", "signs": "agree"}, "rates": {"about": "By transition-state theory, at kT/h over the highest in free energy of the top and the two sides, with no tunnelling, diffusion or count of equivalent paths. Where two fragments meet, a constant is per site, and is to be multiplied by both coverages. The adsorbate's atoms vibrate harmonically on a rigid slab, with imaginary modes and those under 50 cm⁻¹ raised to that, which understates the entropy of what is loosely bound.", "°C": [200, 300, 400], "forward": {"rev-vdW-DF2_zero_point_change_to_the_top_eV": -0.21, "rev-vdW-DF2_prefactor_over_the_top_at_300_°C_per_s": "9.1e+12", "log10_rate_constant_per_s": {"rev-vdW-DF2": [11.0, 11.4, 11.7], "r²SCAN+rVV10": [10.4, 10.9, 11.3], "optB88-vdW": [10.8, 11.2, 11.5], "RPBE": [10.9, 11.3, 11.6], "range": [0.6, 0.5, 0.4], "range_without_RPBE": [0.6, 0.5, 0.4]}}, "backward": {"rev-vdW-DF2_zero_point_change_to_the_top_eV": -0.06, "rev-vdW-DF2_prefactor_over_the_top_at_300_°C_per_s": "1.2e+13", "log10_rate_constant_per_s": {"rev-vdW-DF2": [4.6, 6.2, 7.2], "r²SCAN+rVV10": [3.0, 4.8, 6.0], "optB88-vdW": [5.0, 6.4, 7.5], "RPBE": [5.2, 6.6, 7.6], "range": [2.2, 1.8, 1.6], "range_without_RPBE": [2.0, 1.6, 1.5]}}}, "in_rev-vdW-DF2": {"apart": {"CHOH*": "C to 1 Ni and 1 Si", "HCO*": "C to 1 Ni; O to 1 Ni", "H*": "H to 2 Ni"}, "along_the_path": {"before": {"eV_against_the_top_on_the_structures_mesh": -0.37, "parting_O3–H4_Å": 1.01, "bonded": "C to 1 Ni"}, "top": {"eV_against_the_top_on_the_structures_mesh": 0.0, "parting_O3–H4_Å": 1.46, "bonded": "C to 1 Ni; H to 1 Ni"}, "after": {"eV_against_the_top_on_the_structures_mesh": -0.79, "parting_O3–H4_Å": 2.59, "bonded": "C to 1 Ni; O to 1 Ni; H to 2 Ni"}}, "at_the_top": {"bonds_to_the_slab_Å": {"C1–Ni(s)": [1.85], "H4–Ni(s)": [1.6]}, "own_bonds_Å": {"C1–H2": 1.12, "C1–O3": 1.24}, "bader_charge_e": -0.14, "bader_charges_e": {"C1": 0.68, "H2": 0.07, "O3": -1.01, "H4": 0.13}, "work_function_eV": {"clean": 4.95, "with_it": 5.03}, "d_band_centre_of_the_bonded_atoms_when_clean_eV": -1.33, "largest_move_of_a_slab_atom_Å": 0.09, "wavenumbers_cm-1": "543i 69 209 245 429 562 577 783 848 1207 1569 2783", "structure_Å": "C1 0.00 0.00 1.84; H2 0.63 -0.54 2.59; O3 -0.90 0.69 2.33; H4 -1.56 1.42 1.25; Ni(s) 0.51 -0.31 0.09; Ni(s) -2.19 2.22 0.00"}}, "run_times": ["a search for a fragment's poses with the learned potential PET-MAD (76 atoms): 141 s on 16 vCPUs (AMD EPYC).", "a search for a step's saddles with the learned potential PET-MAD (76 atoms): 505 s on 16 vCPUs (AMD EPYC).", "rev-vdW-DF2 search for a saddle and its ends in our DFT code, with the learned potential PET-MAD choosing the steps, 2 runs (76 atoms): 920 to 2,393 s each on 16 vCPUs (AMD EPYC, Intel Xeon).", "rev-vdW-DF2 relaxation of a slab in our DFT code (72 atoms): 23 s on 16 vCPUs (AMD EPYC).", "rev-vdW-DF2 single point on a slab in our DFT code, with a search for lower electronic states, 3 runs (72 to 76 atoms): 21 to 622 s each on 16 vCPUs (AMD EPYC, AMD EPYC 9755).", "r²SCAN+rVV10 single point on a slab in our DFT code, with a search for lower electronic states, 2 runs (72 to 76 atoms): 89 to 296 s each on 16 vCPUs (AMD EPYC, AMD EPYC 9755).", "optB88-vdW single point on a slab in our DFT code, with a search for lower electronic states, 2 runs (72 to 76 atoms): 32 to 130 s each on 16 vCPUs (AMD EPYC, AMD EPYC 9755).", "RPBE single point on a slab in our DFT code, with a search for lower electronic states, 2 runs (72 to 76 atoms): 26 to 142 s each on 16 vCPUs (AMD EPYC, AMD EPYC 9755).", "searches for saddles and their ends with a learned potential, and not DFT (76 atoms): 14 s on one shared H100.", "rev-vdW-DF2 force constants of an adsorbate by finite differences in our DFT code (76 atoms): 778 s on 16 vCPUs (AMD EPYC 9755)."]}